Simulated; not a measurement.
{"series": "Loss of Me from ZrMe3Z as a radical, in the gas", "what_changes": "the ligand Z, which stays", "about": "These values are gathered from the members' own records, and the series may have further members that aren't given here. A pair of members is compared in the methods that have both. The methods disagree on it if two put it in opposite orders, each by more than any stated margin, and it's otherwise too close to tell if one is within that margin. Signs are counted likewise. A percentage is null where the mean size is within the margin. Agreement between methods doesn't show that they're right.", "quantities": [{"quantity": "the reaction's enthalpy at 298 K, in kJ/mol", "methods_and_checks": ["Single points, in Gaussian bases, on PBE0-D3(BJ) structures, with shared vibrational and spin–orbit terms. CCSD(T) is in a triple-zeta basis, with MP2's correction to quadruple zeta. A member may never have been made. The check that follows covers only the members that are marked as within it. On 30 measured transition metals' bond enthalpies (nearly all to F, Cl or methyl, and none of them to Zr or Hf), ωB97M-V is off by a mean of 18 kJ/mol (4.8%), and passes the marks that were set beforehand."], "members": [{"member": "ZrCpMe3 (Z = Cp)", "ωB97M-V": 304.2, "PBE0-D3(BJ)": 293.3, "r²SCAN-D4": 282.9, "ωB97M(2)": 304.1, "CCSD(T)": 301.6}, {"member": "Zr(MeCp)Me3 (Z = MeCp, methylcyclopentadienyl)", "ωB97M-V": 305.1, "PBE0-D3(BJ)": 293.7, "r²SCAN-D4": 282.5, "ωB97M(2)": 304.8, "CCSD(T)": 302.0}, {"member": "ZrMe4 (Z = Me)", "ωB97M-V": 316.1, "PBE0-D3(BJ)": 304.8, "r²SCAN-D4": 292.3, "ωB97M(2)": 313.2, "CCSD(T)": 312.8}], "agreement": {"margin": 4.0, "all methods": {"on_each_member's_sign": {"agree": 3, "disagree": 0}, "on_each_pair's_order": {"agree": 2, "disagree": 0, "too_close_to_tell": 1}}, "PBE0-D3(BJ) against ωB97M-V": {"on_each_member's_sign": {"agree": 3, "disagree": 0}, "on_each_pair's_order": {"agree": 2, "disagree": 0, "too_close_to_tell": 1}, "mean_difference": -11.2, "mean_absolute_difference_as_percent_of_the_mean_size": 3.6, "mean_absolute_difference_in_changes_between_members_as_percent_of_their_mean_size": 4.2}, "r²SCAN-D4 against ωB97M-V": {"on_each_member's_sign": {"agree": 3, "disagree": 0}, "on_each_pair's_order": {"agree": 2, "disagree": 0, "too_close_to_tell": 1}, "mean_difference": -22.6, "mean_absolute_difference_as_percent_of_the_mean_size": 7.3, "mean_absolute_difference_in_changes_between_members_as_percent_of_their_mean_size": 21.0}, "ωB97M(2) against ωB97M-V": {"on_each_member's_sign": {"agree": 3, "disagree": 0}, "on_each_pair's_order": {"agree": 2, "disagree": 0, "too_close_to_tell": 1}, "mean_difference": -1.1, "mean_absolute_difference_as_percent_of_the_mean_size": 0.4, "mean_absolute_difference_in_changes_between_members_as_percent_of_their_mean_size": 23.5}, "CCSD(T) against ωB97M-V": {"on_each_member's_sign": {"agree": 3, "disagree": 0}, "on_each_pair's_order": {"agree": 2, "disagree": 0, "too_close_to_tell": 1}, "mean_difference": -3.0, "mean_absolute_difference_as_percent_of_the_mean_size": 1.0, "mean_absolute_difference_in_changes_between_members_as_percent_of_their_mean_size": 5.9}}}, {"quantity": "the length of the bond that breaks, in Å", "methods_and_checks": ["Relaxed in PBE0-D3(BJ), in the DFT code. On 33 measured gas-phase bond lengths, PBE0-D3(BJ) is off by a mean of 0.009 Å (0.5%), and passes the marks that were set beforehand."], "members": [{"member": "ZrCpMe3 (Z = Cp)", "PBE0-D3(BJ)": 2.234}, {"member": "Zr(MeCp)Me3 (Z = MeCp, methylcyclopentadienyl)", "PBE0-D3(BJ)": 2.237}, {"member": "ZrMe4 (Z = Me)", "PBE0-D3(BJ)": 2.215}]}]}